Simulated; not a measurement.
{"formula": "CuMnO3F", "space_group": "Imma", "property": "lattice thermal conductivity", "of": {"temperature_K": 300}, "method": {"name": "harmonic phonons by finite displacements in r²SCAN+U", "program": "Our DFT code for the forces and phonopy 4.13 for the interpolation, with our own scripts for the force constants and sums", "known_error": "In our tests of r²SCAN, 11 of 136 crystals with a measured structure had an imaginary mode, and in 7 crystals whose lowest mode was at 20i to 73i cm⁻¹, VASP's lay within 9 cm⁻¹ of it."}, "notes": ["Its magnetic state has less symmetry than its space group, as has any distortion that comes with it, which can split modes, and where it makes two kinds of one named point, the softer is listed.", "The electrons are smeared by 0.15 eV, which weakens any anomaly that comes from the Fermi surface.", "r²SCAN can invent an imaginary mode in a magnetic metal: in our test it gave a stable ferromagnet (hcp Co) a large one, in two programs.", "The k-points can move a metal's low modes far: in our tests a denser mesh raised one by half in one metal, and made a large imaginary one real in another.", "The remaining notes are on the crystal's structure and ground state.", "r²SCAN binds monovalent Cu in oxides too weakly against divalent Cu and the metal, by about 0.1 eV for each Cu atom in our test against measurement. So it makes Cu₂O unstable against CuO and Cu, though the real one is stable.", "r²SCAN+U can choose the wrong magnetic order, or give one to a crystal that really has none."], "caution": "Some of these results are doubtful; see the notes after them.", "values": {"conductivity_W_per_m_K": null}, "structure": {"cell": {"a": 5.889, "b": 6.035, "c": 6.447}, "sites": [["Cu", "4c", 0.25, 0.25, 0.25], ["Mn", "4e", 0, 0.25, 0.7242], ["O", "4e", 0, 0.25, 0.4268], ["O", "8g", 0.25, 0.5549, 0.25], ["F", "4e", 0, 0.25, 0.01]], "relaxed_in": "r²SCAN+U (U = 1.7 eV on Mn)", "starting_structure": "a calculated one, made by putting other elements into a structure from the Materials Project or the Crystallography Open Database and relaxing it with the learned potential PET-OMat"}, "ground_state": {"method": "r²SCAN+U", "program": "our DFT code", "energy_above_hull_meV_per_atom": 93, "magnetic_order": "antiferromagnetic", "kind_of_order_is_decided_in_this_method": false}, "notes_on_the_results": {"notes": ["No conductivity was calculated, since the Boltzmann equation needs every phonon to be real.", "There are imaginary modes at 1 of the 6 wavevectors that were calculated. The lowest calculated mode is 49i cm⁻¹ at Γ. It has 53% of its kinetic energy on O and 46% on F. F moves furthest. So the crystal, as calculated, would distort at 0 K, unless zero-point motion prevents it. Heat can make such a structure stable, which harmonic phonons can't show.", "The remaining notes are on the crystal's structure and ground state.", "The magnetic order is undecided, since the lowest states are too close to rank with confidence.", "The crystal comes out as a metal with its U, which suits insulators: a U favours moments, and an order of charges or orbitals that would open a gap can be missed."]}, "run_times": {"this_property": ["Our DFT code, r²SCAN+U single point, 122 runs (spin-polarised): from 35 s (24 atoms, 256 k-points) to 9.7 min (24 atoms, 700 k-points) on 16 vCPUs (AMD EPYC), summing to 5.6 h.", "phonopy, phonon spectrum and thermal properties from given force constants (12 atoms): 2 s on 4 vCPUs (Intel Xeon).", "phonopy, phonon density of states from given force constants (12 atoms): 2 s on 4 vCPUs (Intel Xeon).", "Together these used 89 vCPU-hours."]}}